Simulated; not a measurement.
{"formula": "CaH2P2O7", "space_group": "C2/c", "property": "point defect", "of": {"defect": "Ca vacancy"}, "method": {"name": "r²SCAN supercell at one k-point, searched from several starting structures in PBEsol, corrected for its size, and set against HSE06's band edges", "program": "VASP 6.6.1, with our DFT code for the band edges and the permittivity, and pydefect 0.10.1 for the correction"}, "notes": ["Charges from +2 to −2 were calculated, in a supercell of 96 atoms whose images lie 10.9 Å apart. There, at one mean-value k-point, away from Γ, VASP relaxed 33 defect structures with PBEsol, and then, with r²SCAN, the best at each charge that the defect held. A relaxation stops, often at its first step in the second functional, once it is predicted to gain under 4 meV more in the first or 8 meV in the second, and that gain is counted. One that runs out of steps may have up to 50 meV left. The size correction (after Kumagai and Oba) uses a static permittivity of 5.0 to 7.0 by axis.", "Only the nearest neighbours are listed, so longer bonds may be left out.", "The remaining notes are on the crystal's structure and ground state.", "The gap in r²SCAN is typically 20 to 30% too narrow, by our tests."], "caution": "Some of these results are doubtful; see the notes after them.", "values": {"stable_charges": null, "transition_levels": null, "formation_energy_with_fermi_level_at_valence_band_top_eV": null, "formation_energy_with_fermi_level_in_mid_gap_eV": null}, "structure": {"cell": {"a": 7.355, "b": 8.094, "c": 9.81, "beta": 100.97}, "sites": [["Ca", "4a", 0, 0, 0], ["H", "8f", 0.2138, 0.293, 0.1509], ["P", "8f", 0.1643, 0.3849, 0.6907], ["O", "4e", 0, 0.5252, 0.25], ["O", "8f", 0.0918, 0.24, 0.6049], ["O", "8f", 0.1949, 0.1728, 0.174], ["O", "8f", 0.2433, 0.0206, 0.8755]], "relaxed_in": "r²SCAN", "starting_structure": "a calculated one from the Materials Project"}, "ground_state": {"method": "r²SCAN", "program": "our DFT code", "energy_above_hull_meV_per_atom": 0, "magnetic_order": "none"}, "notes_on_the_results": {"notes": ["The band edges are HSE06's, by our DFT code, 7.7 eV apart. Aligned by the mean electrostatic potential, HSE06's valence-band top lies 0.83 eV below r²SCAN's, and its conduction-band bottom 0.35 eV above r²SCAN's, whose gap is 6.52 eV with the supercell's settings. Unless it is said below, a deep level stays put while those edges move, so its depth changes by that edge's shift.", "The defect's levels aren't settled, since at a charge of −1 a run didn't finish or didn't settle.", "The study goes on without counting those runs of the defect, so none of the numbers below is settled. As the Fermi level rises through the gap, the defect's charge goes from +2 to −1, then −2. (+2/−1) isn't settled: at a charge of 0, a further hole may well be held like the one before it, but this method can't show by how much. The charge of +2 may not be stable at all, since the state at a charge of 0 may lie lower. (−1/−2) lies 3.45 eV above the valence-band top and 4.25 eV below the conduction-band bottom: its hole traps itself on a single O (one with 1 P neighbour). That comes from the closed shell's own orbital, counted from the band edge, which avoids the self-interaction that spreads such a carrier. This level moves with that edge, so HSE06's shift is no part of its depth.", "At a charge of −2, its 6 nearest O (at first 2.24 to 2.45 Å away) move about 0.1 Å outwards. At a charge of +2, one O atom nearby moves 2.5 Å, into the empty site, and then has 2 O at 1.47 Å, while one other O atom moves 2.4 Å towards the site. At a charge of −1 the defect has the trapped hole. 82% of its orbital is on one O, with 16% in all on two more O nearby. The first O's bond to P, of 1.46 Å, lengthens by 0.11 Å. Another bond of 1.59 Å, between one H and one O, shortens by 0.57 Å. Farther out, one H at 2.61 Å moves most, by 0.54 Å.", "Formation energy, not settled: 0.89 eV with the Fermi level in mid-gap (2.06 eV at the valence-band top and −6.81 eV at the conduction-band bottom), under the conditions of growth that favour the defect most, with a chemical potential, counted from the element at 0 K, of −7.88 eV for Ca, in equilibrium with O₂ gas at 1000 K and 1 bar, solid H₃PO₄ from the Materials Project and solid CaH₂P₄O₁₂ from the Materials Project. Under the conditions that favour it least, it costs 1.37 eV more. Where the energy is below zero, the defect would form until it had moved the Fermi level.", "At a charge of −1 the defect can capture an electron from the conduction-band bottom, which frees 4.25 eV. Its luminescence isn't settled, since its levels aren't, so these numbers are only for information. The atoms then move, by 2.3 amu^½ Å in mass-weighted distance, and give 1.90 eV to phonons, so the emission peaks at 2.35 eV. Of that relaxation, 0.50 eV is the correction for the cell's size, mostly for the ions' polarisation beyond it. The motion and its forces are only those within the cell. By the forces that set off that motion, the phonons' mean energy is 108 meV, and so the Huang–Rhys factor is 18. That makes the band 1.07 eV wide at half its height in the cold, and 1.08 eV at 300 K. The two states' parabolas cross 0.73 eV up, which is the classical barrier to capture without light. Any error in HSE06's gap passes into these energies.", "At a charge of +2, 0 and −1 at least one starting structure didn't settle, or rearranged the whole cell, and is left out. At a charge of 0 or above, the vacancy's holes can bond the anions around it in many ways. So further starting structures brought those anions together, or moved one towards the empty site. The most promising new structures, if any, were also relaxed in r²SCAN, and count where it finds them clearly lower. A still lower one isn't ruled out.", "These further numbers aren't settled. By r²SCAN's own states, at +2, +1, 0 and −2, without the trapped one, (+2/0) lies 1.58 eV above the valence-band top, and (0/−2) lies 1.69 eV above the valence-band top."], "on_the_method": {"known_error": "This sort of defect wasn't checked systematically, but donors' levels deeper than 0.1 eV were 0.4 eV from measured ones on average, and anion vacancies' 0.6 eV; formation energies were 0.5 eV off for Schottky and Frenkel pairs, nearly all in halides, and a like calculation of neutral oxygen vacancies was 0.8 eV off."}}, "run_times": {"this_property": ["Our DFT code, r²SCAN single point (24 atoms, 30 k-points): 14 s on 4 vCPUs (AMD EPYC).", "Our DFT code, HSE06 single point with band energies (24 atoms, 18 k-points, bands at 1 k-point): 42 s on 16 vCPUs (AMD EPYC).", "Our DFT code, r²SCAN single point with band energies (24 atoms, 75 k-points, bands at 4 k-points): 4 s on 16 vCPUs (AMD EPYC).", "Our DFT code, r²SCAN DFPT Γ-point phonons, permittivity and Born charges with their ground state (24 atoms, 30 k-points, further k-points of its own for the field's response): 35 s on 16 vCPUs (AMD EPYC).", "pydefect, finite-size charge corrections, 27 runs: 2 to 4 s each on 4 vCPUs, summing to 65 s.", "Its runs, timed or not, include those on the perfect crystal, and any on an element, but not those behind its hull of competing phases."]}}